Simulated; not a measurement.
{"formula": "Hf3Ni4Sb4", "space_group": "I-42m", "property": "effective masses", "method": {"name": "r²SCAN without spin–orbit coupling or phonons, as the bare bands' conductivity masses, averaged over each edge's carriers at 300 K", "program": "The DFT code and BoltzTraP2 26.3.1", "known_error": "We have no test on the edges of a gap that may lie between d levels, whose masses depend strongly on the functional."}, "notes": ["A carrier's mass is the harmonic mean over directions.", "The distance to the next band is the least at one k-point, among the states within 0.1 eV of the edge.", "Spin–orbit coupling splits a degenerate valence top, and can make the holes' density-of-states mass lighter.", "Coordinates of k are in the reciprocal axes of the conventional cell."], "caution": "The crystal's structure or ground state is in some doubt; see the notes after the results.", "structure": {"cell": {"a": 6.04, "c": 11.932}, "sites": [["Hf", "2a", 0, 0, 0], ["Hf", "4d", 0, 0.5, 0.25], ["Ni", "8i", 0.2393, 0.2393, 0.1292], ["Sb", "4c", 0, 0.5, 0], ["Sb", "4e", 0, 0, 0.2627]], "relaxed_in": "r²SCAN", "starting_structure": "a calculated one from the Open Quantum Materials Database"}, "values": {"electron_mass_mₑ": 0.78, "electron_masses_by_direction_mₑ": {"in the ab plane": 1.2, "along c": 0.46}, "electron_density_of_states_mass_mₑ": 2.0, "effective_density_of_conduction_states_at_300_K_per_cm3": 6.9e+19, "conduction_bottom_at": "near k = (0.08, 0, 1)", "distance_to_the_next_conduction_band_eV": 0.0, "hole_mass_mₑ": 0.75, "hole_masses_by_direction_mₑ": {"in the ab plane": 0.61, "along c": 1.4}, "hole_density_of_states_mass_mₑ": 3.4, "effective_density_of_valence_states_at_300_K_per_cm3": 1.6e+20, "valence_top_at": "Γ", "distance_to_the_next_valence_band_eV": 0.0}, "ground_state": {"method": "r²SCAN", "program": "dft", "energy_above_hull_meV_per_atom": 0, "magnetic_order": "none"}, "notes_on_the_results": {"notes": ["Two bands meet at the valence top.", "The remaining notes are on the crystal's structure and ground state.", "Without spin–orbit coupling, a narrow gap in r²SCAN of a compound of Sb, Te, Hg or Tl can be too wide as well as too narrow."]}, "run_times": {"this_property": ["r²SCAN single point with band energies, 2 runs (11 atoms, 5×5×5 k-mesh): 18 s (bands at 1 k-point) and 26 s (bands at 30 k-points) on 4 vCPUs (AMD EPYC).", "r²SCAN single point with band energies, 5 runs (11 atoms, 5×5×5 k-mesh): from 23 s (bands at 243 k-points) to 36 s (bands at 320 k-points) on 16 vCPUs (AMD EPYC), summing to 2.5 min.", "BoltzTraP2, band interpolation and Boltzmann transport (11 atoms, 8 bands, 679 irreducible k-points): 16 s on 4 vCPUs (Intel Xeon).", "Together these used 44 vCPU-minutes."]}}